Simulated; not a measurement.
{"formula": "CrSbF10", "space_group": "P2_1/c", "property": "effective masses", "method": {"name": "r²SCAN+U+rVV10 without spin–orbit coupling or phonons, as the bare bands' conductivity masses, averaged over each edge's carriers at 300 K", "program": "The DFT code and BoltzTraP2 26.3.1"}, "notes": ["A carrier's mass is the harmonic mean over directions.", "The distance to the next band is the least at one k-point, among the states within 0.1 eV of the edge.", "A density-of-states mass is that of one band with both spins which would hold as many carriers.", "The moments are held in their order, which a real crystal may have lost at 300 K. Another order, even of nearly the same energy, can halve or double a heavy mass.", "Values are capped at 50 mₑ. A heavier mass is only rough, and the interpolation's noise can make it far too light.", "These masses can depend strongly on the U, and with the same U two codes differed by a quarter in one of our tests. Real carriers in such a crystal may hop as small polarons, which are left out.", "Coordinates of k are in the reciprocal axes of the conventional cell.", "The remaining notes are on the crystal's structure and ground state.", "In our tests on five chlorides and bromides, the gap in r²SCAN with a U was up to 1.5 eV too narrow. We have tested no fluoride, whose gap may be several eV too narrow.", "r²SCAN+U+rVV10 can choose the wrong magnetic order, or give one to a crystal that really has none."], "caution": "Some of these results are doubtful; see the notes after them.", "values": {"electron_mass_mₑ": "over 50", "electron_masses_by_direction_mₑ": {"along b": 42, "at 7° from a": "over 50", "at 7° from the normal to the ab plane": "over 50"}, "electron_density_of_states_mass_mₑ": 19, "effective_density_of_conduction_states_at_300_K_per_cm3": 2e+21, "conduction_bottom_at": "zone-boundary point k = (0.5, 0, 0)", "distance_to_the_next_conduction_band_of_its_spin_eV": 0.0, "distance_to_the_conduction_bottom_of_the_other_spin_eV": 0.89, "hole_mass_mₑ": 39, "hole_masses_by_direction_mₑ": {"at 20° from [101]": 24, "along b": 31, "at 21° from [10−1]": "over 50"}, "hole_density_of_states_mass_mₑ": 13, "effective_density_of_valence_states_at_300_K_per_cm3": 1.2e+21, "valence_top_at": "Γ", "distance_to_the_next_valence_band_of_its_spin_eV": 0.0, "distance_to_the_valence_top_of_the_other_spin_eV": 0.55}, "structure": {"cell": {"a": 5.354, "b": 9.859, "c": 11.879, "beta": 99.41}, "sites": [["Cr", "4e", 0.3306, 0.2451, 0.2106], ["Sb", "2a", 0, 0, 0], ["Sb", "2c", 0, 0, 0.5], ["F", "4e", 0.0388, 0.1968, 0.2308], ["F", "4e", 0.0856, 0.5788, 0.6445], ["F", "4e", 0.1296, 0.0856, 0.6482], ["F", "4e", 0.1825, 0.6571, 0.0459], ["F", "4e", 0.2098, 0.159, 0.0546], ["F", "4e", 0.2723, 0.0688, 0.4377], ["F", "4e", 0.2813, 0.5797, 0.453], ["F", "4e", 0.4143, 0.1741, 0.8362], ["F", "4e", 0.4576, 0.6848, 0.8617], ["F", "4e", 0.4919, 0.1012, 0.2504]], "relaxed_in": "r²SCAN+U+rVV10 (U = 1 eV on Cr)", "starting_structure": "a calculated one from the Materials Project"}, "ground_state": {"method": "r²SCAN+U+rVV10", "program": "dft", "energy_above_hull_meV_per_atom": 0, "magnetic_order": "ferromagnetic", "kind_of_order_is_decided_in_this_method": false}, "notes_on_the_results": {"notes": ["Electrons, whose edge lies at the zone-boundary point k = (0.5, 0, 0): 41.5 mₑ along b, 160 at 7° from a and 580 at 7° from the normal to the ab plane, with a harmonic mean of 93. Their density-of-states mass, that of one band with both spins which would hold as many carriers as all their valleys do, is 18.6 mₑ. At the edge's own wavevector, the next band of its spin lies 0.01 eV higher. Among the states within 0.1 eV of the edge, that vertical distance falls to zero. The other spin's edge lies about 0.89 eV higher.", "Holes, whose edge lies at Γ: 23.5 mₑ at 20° from [101], 30.6 along b and 600 at 21° from [10−1], with a harmonic mean of 39.0. Their density-of-states mass, that of one band with both spins which would hold as many carriers as all their valleys do, is 12.9 mₑ. At the edge's own wavevector, the next band of its spin lies 0.05 eV lower. Among the states within 0.1 eV of the edge, that vertical distance falls to zero. The other spin's edge lies about 0.55 eV lower.", "The gap of these bands, 1.15 eV, is well under HSE06's, 3.13, but HSE06 can overstate the gaps of such compounds, so either may be the nearer.", "The interpolation failed our checks on a uniform k-mesh of 96 points, so these masses are from one of 672, with any finer points near the band edges.", "The remaining notes are on the crystal's structure and ground state.", "The magnetic order is undecided, since the lowest states are too close to rank with confidence."], "on_the_method": {"known_error": "We have no test on magnets or on bands as narrow as its electrons' and holes', whose masses depend strongly on the functional and the U, and whose real carriers often hop as small polarons."}}, "run_times": {"this_property": ["r²SCAN+U+rVV10 single point with band energies, 31 runs (48 atoms, 72 k-points, spin-polarised): from 47 s (bands at 1 k-point) to 5.4 min (bands at 183 k-points) on 16 vCPUs (AMD EPYC), summing to 83 min.", "BoltzTraP2, band interpolation and Boltzmann transport, 2 runs (48 atoms, 12 bands): 6 s (63 irreducible k-points) and 8 s (412 irreducible k-points) on 4 vCPUs (AMD EPYC).", "BoltzTraP2, band interpolation and Boltzmann transport (48 atoms, 12 bands, 2,102 irreducible k-points): 29 s on 32 vCPUs (Intel Xeon).", "Together these used 22 vCPU-hours."]}}